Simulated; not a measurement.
{"step": "Si3H8* → SiH3SiHSiH3* + H*", "covered_by": "I*, 10 in the cell, or 6.5 a nm²", "face": "TaSi₂(10-12)", "about": "Part of a network of reactions for the thermal atomic layer deposition of TaSi2 on itself. The slab was cut from the crystal at rev-vdW-DF2's lattice (a = 4.800, c = 6.586 Å), and is 7.6 Å thick, with its lowest 52% of atoms held and Si outermost. In rev-vdW-DF2 it had the lowest surface energy of 24 endings of 6 low-index faces that aren't polar, each in its smallest cell, at chemical potentials midway between those of the film's equilibria with its two neighbouring solids. In rev-vdW-DF2's tests of this slab with Cl, CO and an adatom, a finer k-mesh than the energies' moved an energy of adsorption by up to 0.009 eV (0.6%), a wider cell (where the site was the same) by 0.01 eV (0.7%), and more held layers by 0.06 eV (3.8%), where the percentages are of those energies' mean size.", "method": "Plane-wave PAW DFT in our DFT code. rev-vdW-DF2 made the structures and vibrations, from starts that learned potentials proposed, and r²SCAN+rVV10, optB88-vdW and RPBE are single points on those structures. optB88-vdW is close kin to rev-vdW-DF2, so their agreement shows little. RPBE has no dispersion, so it binds large fragments too weakly, to the slab and to each other. A star marks what is adsorbed. Energies are electronic, with no zero-point energy unless they say so. PET-MAD ran with D3 dispersion. The slab is Ta27Si60, with its lowest 45 atoms held, in a cell of 1.53 nm² by 27.5 Å, with a dipole correction. Its k-mesh is 2×2 shifted for structures and 3×3 shifted for energies, which are extrapolated from a Gaussian smearing of 0.2 eV. Each energy had a search for lower electronic states. rev-vdW-DF2's also tested for a magnet, and the other methods have spin only where it found one. In a bond or a structure the slab's atoms are marked (s) and the layer's (l), and z is from the slab's highest atom under the layer alone. Atoms count as bonded within 1.22 times the sum of their covalent radii plus 0.1 Å, and hollows of different stacking aren't told apart. Wavenumbers are with the slab held still, so by the reduced mass the stretch of a bond to one of its atoms is too low, by up to about half where that atom is much the lighter. The layer is held still too, so the stretch of a heavy atom's bond to one of its light atoms can be several times too low. The layer's copies are spectators, and whatever the equation names is added to them. Every structure has that same count, which stay whole on the slab but are arranged anew, and its energy is taken against the layer alone, as its own search arranged it, which needn't be the lowest way. What is added can squeeze the spectators into the rest of a small cell, which can cost more than on a wide face at this coverage. Only a metal atom that is added, bare or in a complex, may bond to spectators, and not if one of its ligands is their like. Any other bond to one counts as another species, and so as another step. Whether such a layer would form, or last at a process's temperature, isn't tested here. Each reactant and product is at its lowest found, in a cell of its own with the whole layer. But Si3H8* was sought by landing the free molecule, so a lower form may lie behind a barrier. A path may pass through such a form, and the values still count from the given one.", "the_layer_alone_in_rev-vdW-DF2": {"copies_by_their_bonds": {"I to 1 Si and 1 Ta": 5, "I to 1 Si": 4, "I to 1 Ta": 1}, "it_rebuilds_the_face": "It moves atoms of the slab by up to about 0.8 Å."}, "search": "The learned potential PET-MAD began 18 scans and 40 guesses with the bonds half made, tried tops in 112 further arrangements of the spectators, and refined the lowest.", "known_errors": ["Against 15 barriers of small molecules on Ru, Rh, Ir and NiAl, derived from measurements (three are those of functionals that match molecular beams, one of them RPBE), the mean absolute error was 0.41 eV (46% of the mean size) in rev-vdW-DF2, 0.50 (55%) in r²SCAN+rVV10, 0.35 (39%) in optB88-vdW and 0.16 (18%) in RPBE. On average rev-vdW-DF2 put the 7 from the gas 0.56 eV (77%) too low, the 5 splittings on the surface 0.29 eV (31%) too low and the 3 recombinations 0.28 eV (22%) too high. In rev-vdW-DF2, 29 differences between them of over 0.2 eV (0.87 on average) were 58% off, and 86% had the right sign. So rev-vdW-DF2 missed our pass mark (0.2 eV and 25%, with differences under 50% off and 85% right in sign). RPBE met it. Trends between faces are barely tested. No measured case had a halogen, a precursor or a large ligand, or was on Mo or a silicide.", "That check is of clean faces. Among spectators only two values were checked, water's binding among O on Ru and CO's barrier to burning among O on Rh (with 0.44 of a layer, against the measured 0.5), and the mean absolute error was 0.18 eV (20% of the mean size) in rev-vdW-DF2, 0.33 (37%) in r²SCAN+rVV10, 0.18 (21%) in optB88-vdW and 0.27 (30%) in RPBE. These are too few for a pass.", "A lower arrangement may exist. A fragment that is no step's reactant has seldom had such a start.", "Of 161 random states and tops on covered faces, a search twice as long from another seed found one lower by over 0.1 eV for 29 (18%), by 1.12 eV at most, and only a higher one for 25. It found one for 1 of the 2 that had none.", "In 14 random cases with no spin in the narrower cells, VASP's r²SCAN+rVV10 gave the saddles' heights over their two ends within 0.008 eV of this program's on average (1.0% of their mean size), and 0.04 eV at worst."], "outcome": "Its barrier is unknown, which doesn't show that the step is slow. At the top that was found, a spectator had reacted or been pushed off, or an atom of the slab had left its site. That may mean that the layer leaves it no room or reacts with it, or only that the search failed.", "reaction_energy_eV": {"covered": {"rev-vdW-DF2": 0.74, "r²SCAN+rVV10": 0.89, "optB88-vdW": 1.16, "RPBE": 2.05, "range": "1.31 eV, 108% of their mean size (0.42 eV without RPBE)", "signs": "agree"}, "clean": {"rev-vdW-DF2": -0.8, "r²SCAN+rVV10": -0.89, "optB88-vdW": -0.71, "RPBE": -0.53}}, "notes": ["Si3H8* is bound differently on the clean face (Si to 1 Si and 2 Ta; H to 1 Ta (×2)), so the two faces' values are of unlike states."], "doubts": ["Some of these results are doubtful; see the notes after them."], "notes_on_the_results": {"doubts": ["Si3H8*, with the layer, moves an atom of the slab by about 0.88 Å, so it doesn't simply lie on the face as that was cut.", "In rev-vdW-DF2 1 of 7 starts of Si3H8* didn't stay as they were. The lowest of those bonded to a spectator, or changed or pushed off one, 1.16 eV above the given state.", "On PET-MAD 12 of 56 starts of Si3H8* broke up, so it may split where it reaches the slab, as most of those starts put it in a ready hole in the layer. Its state is only the lowest that stayed whole.", "In rev-vdW-DF2 3 of 4 starts of Si3H8* on the clean face didn't stay as they were. The lowest of those became SiH3SiH2* + SiH2* + H*, 0.81 eV below the given state, which may be short-lived.", "On PET-MAD 12 of 48 starts of Si3H8* on the clean face broke up, so it may split as it lands. Its state is only the lowest that stayed whole.", "H*, with the layer, moves an atom of the slab by about 0.83 Å, so it doesn't simply lie on the face as that was cut.", "SiH3SiHSiH3*, with the layer, moves an atom of the slab by about 0.85 Å, so it doesn't simply lie on the face as that was cut.", "In rev-vdW-DF2 1 of 5 starts of SiH3SiHSiH3* on the clean face didn't stay as they were. The lowest of those became SiH3SiH* + SiH3*, 0.28 eV below the given state, which may be short-lived."]}, "run_times": ["a search for a fragment's layers with the learned potential PET-MAD (103 atoms): 1,424 s on 16 vCPUs (AMD EPYC).", "anneals by molecular dynamics, and relaxations with a learned potential, and not DFT (97 atoms): 120 s on one shared H100.", "relaxations with a learned potential, and not DFT (97 atoms): 1 s on one shared H100.", "rev-vdW-DF2 relaxation of a slab in our DFT code, 4 runs (97 atoms): 125 to 141 s each on 16 vCPUs (AMD EPYC).", "rev-vdW-DF2 single point on a slab in our DFT code, with a search for lower electronic states, 4 runs (97 to 108 atoms): 62 to 442 s each on 16 vCPUs (AMD EPYC).", "a search for a fragment's poses with the learned potential PET-MAD (98 atoms): 548 s on 16 vCPUs (AMD EPYC).", "a search for a step's saddles with the learned potential PET-MAD, 2 runs (98 to 108 atoms): 2,921 to 3,205 s each on 16 vCPUs (AMD EPYC, Intel Xeon).", "a search for a fragment's poses among spectators with the learned potential PET-MAD (108 atoms): 962 s on 16 vCPUs (AMD EPYC).", "rev-vdW-DF2 search for a saddle and its ends in our DFT code, with the learned potential PET-MAD choosing the steps, 2 runs (108 atoms): 2,262 to 2,890 s each on 16 vCPUs (AMD EPYC, Intel Xeon).", "r²SCAN+rVV10 single point on a slab in our DFT code, with a search for lower electronic states, 2 runs (97 to 108 atoms): 232 to 335 s each on 16 vCPUs (AMD EPYC).", "optB88-vdW single point on a slab in our DFT code, with a search for lower electronic states, 2 runs (97 to 108 atoms): 115 to 128 s each on 16 vCPUs (AMD EPYC, Intel Xeon).", "RPBE single point on a slab in our DFT code, with a search for lower electronic states, 2 runs (97 to 108 atoms): 69 to 93 s each on 16 vCPUs (AMD EPYC).", "rev-vdW-DF2 relaxation of a held top in our DFT code, with the learned potential PET-MAD choosing the steps (108 atoms): 368 s on 16 vCPUs (Intel Xeon).", "rev-vdW-DF2 force constants of an adsorbate by finite differences in our DFT code, 2 runs (108 atoms): 825 to 1,798 s each on 16 vCPUs (AMD EPYC, Intel Xeon)."]}